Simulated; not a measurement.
{"formula": "In3PO4", "space_group": "P6_3", "property": "point defect", "of": {"defect": "interstitial Cu"}, "method": {"name": "r²SCAN supercell at one k-point, searched from several starting structures in PBEsol, relaxed in VASP, given its energies by single points in our DFT code, corrected for its size, and set against HSE06's band edges", "program": "VASP 6.6.1 for the supercells' structures, with our DFT code for their energies, our DFT code for the band edges and the permittivity, and pydefect 0.10.1 for the correction", "known_error": "Twenty-nine levels of Ti to Cu, nearly all in tetrahedral semiconductors, were 0.2 eV from measured ones on average, but both in gaps of over 3.5 eV were 0.8 too high; formation energies were 0.5 eV off for Schottky and Frenkel pairs, nearly all in halides, and a like calculation of neutral oxygen vacancies was 0.8 eV off. All those tests but the oxygen vacancies' had VASP's energies for the supercells, and not our DFT code's. The cells weren't relaxed again in our DFT code, which would usually change the energies only slightly."}, "notes": ["Charges from +3 to −1 were calculated, in a supercell of 48 atoms whose images lie 9.6 Å apart. There, at one mean-value k-point, away from Γ, VASP relaxed ten defect structures with PBEsol, and then, with r²SCAN, the best at each charge that the defect held. A relaxation stops, often at its first step in the second functional, once it is predicted to gain under 4 meV more in the first or 8 meV in the second, and that gain is counted. One that runs out of steps may have up to 50 meV left. The size correction (after Kumagai and Oba) uses a static permittivity of 19.4 to 19.8 by axis.", "Where Cu has a partly filled d or f shell, its levels are less sure, since r²SCAN misplaces such a shell.", "Each charge's spin was chosen at a k-point that splits degenerate levels, and in PBEsol unless another came close there, so a higher one may be the true one. Only its likeliest places were calculated, so a lower one may have been missed. Only the nearest neighbours are listed, so longer bonds may be left out.", "The remaining notes are on the crystal's structure and ground state.", "The gap of an oxide of Zn, Cd, In or tetravalent Sn in r²SCAN is often half the real one."], "caution": "Some of these results are doubtful; see the notes after them.", "structure": {"cell": {"a": 8.324, "c": 4.835}, "sites": [["In", "6c", 0.0871, 0.351, 0], ["P", "2b", "1/3", "2/3", 0.5107], ["O", "2b", "1/3", "2/3", 0.1896], ["O", "6c", 0.1319, 0.5513, 0.6177]], "relaxed_in": "r²SCAN", "starting_structure": "a calculated one, made by putting other elements into a structure from the Materials Project or the Crystallography Open Database and relaxing it with the learned potential PET-OMat"}, "values": {"host_band_gap_eV": 1.18, "stable_charges": null, "transition_levels": [{"charges": "+1/0", "above_valence_band_eV": null, "below_conduction_band_eV": null}], "formation_energy_with_fermi_level_at_valence_band_top_eV": {"+1": 0.51, "0": null}, "formation_energy_with_fermi_level_in_mid_gap_eV": 1.1, "growth_for_these_energies": {"favours_the_defect": "most", "chemical_potentials_from_elements_at_0_K_eV": {"Cu": -0.23}, "in_equilibrium_with": ["the phases into which the crystal would decompose, in its place", "elemental In", "solid CuIn₂ (structure by analogy)"]}, "unpaired_electrons": {"+1": 0, "0": 1}}, "ground_state": {"method": "r²SCAN", "program": "our DFT code", "energy_above_hull_meV_per_atom": 51, "magnetic_order": "none"}, "notes_on_the_results": {"notes": ["Aligned by the mean electrostatic potential, HSE06's valence-band top lies 0.13 eV below r²SCAN's, and its conduction-band bottom 0.12 eV above r²SCAN's, whose gap is 0.93 eV with the supercell's settings. Unless it is said below, a deep level stays put while those edges move, so its depth changes by that edge's shift.", "The formation energies and levels are from single points in our DFT code with r²SCAN, at the same k-point, on the structures that VASP relaxed: the perfect cell's and the defect's at charges of +1, 0 and −1. The elements' energies are our DFT code's too, as the chemical potentials are. The structures, the spins, the orbitals that decide which states count and the relaxation that follows a capture are VASP's. So are r²SCAN's own gap and band edges above.", "At a charge of +1, it has 3 In at 2.67 Å. At a charge of −1, it has 6 In at 2.64 to 3.15 Å.", "These energies put the crystal 51 meV per atom above its competing phases of other formulas, so it is taken as level with them, which narrows the chemical potentials' range or fixes them. From its element at 0 K, whatever else that would form, it costs 0.24 eV less.", "The following capture's numbers are only for information, and aren't settled, since the energy of one of its two charges isn't. At a charge of −1 the defect can capture a hole from the valence-band top, which frees 0.77 eV. The atoms then move, by 5.1 amu^½ Å in mass-weighted distance, and give 0.29 eV to phonons, so the emission peaks at 0.48 eV. Of that relaxation, 0.17 eV is the correction for the cell's size, mostly for the ions' polarisation beyond it. The motion and its forces are only those within the cell. By the forces that set off that motion, the phonons' mean energy is 27 meV, and so the Huang–Rhys factor is 11. That makes the band 0.21 eV wide at half its height in the cold, and 0.30 eV at 300 K. The two states' parabolas cross 0.20 eV up, which is the classical barrier to capture without light. Any error in HSE06's gap passes into these energies. This capture is at the level (0/−1), 0.77 eV above the valence-band top and 0.42 eV below the conduction-band bottom. That isn't among the levels above, since the state at a charge of 0 misses being stable by 0.17 eV where it comes nearest. In that state, with one unpaired electron and 60% of the atoms' spin on five In and one Cu, it has 6 In at 2.72 to 3.06 Å.", "The charge 0 misses being stable by 0.17 eV. But its electron is taken to move with the conduction-band bottom from r²SCAN to HSE06, which adds 0.12 eV, while those at −1 aren't, in much the same structure. So it may be stable, and its energy and levels aren't settled. Whether a charge more negative than 0 is stable isn't known, since that turns on an energy that this method can't give.", "These numbers aren't settled, and are only for information. The charges that came out stable are +1 and −1. With the Fermi level at the valence-band top, the formation energy came out at 1.62 eV at a charge of 0 and 2.38 eV at −1. Counted from the valence-band top, the runs put the level (+1/−1) at 0.94 eV.", "O₂ is taken as no richer than at 1000 K and 1 bar, and all else is at 0 K. No growth is in equilibrium with so unstable a crystal. Its own atoms' chemical potentials are on average 0.05 eV higher than those that are used, and one element's may be many times that, which would shift the formation energies, but not the levels."]}, "run_times": {"this_property": ["Our DFT code, r²SCAN single point (16 atoms, 45 k-points): 10 s on 4 vCPUs (Intel Xeon).", "Our DFT code, HSE06 single point with band energies (16 atoms, 96 k-points, bands at 4 k-points): 3.0 min on 16 vCPUs (AMD EPYC).", "Our DFT code, r²SCAN single point with band energies (16 atoms, 96 k-points, bands at 4 k-points): 21 s on 4 vCPUs (AMD EPYC).", "Our DFT code, r²SCAN DFPT Γ-point phonons, permittivity and Born charges with their ground state (16 atoms, 96 k-points, further k-points of its own for the field's response): 85 s on 16 vCPUs (AMD EPYC).", "pydefect, finite-size charge corrections, 11 runs: 2 to 4 s each on 4 vCPUs, summing to 26 s.", "Our DFT code, r²SCAN single point, 4 runs (1 k-point): from 17 s (48 atoms) to 2.7 min (49 atoms, spin-polarised) on 4 vCPUs (Intel Xeon), summing to 3.6 min.", "Its runs, timed or not, include those on the perfect crystal, and any on an element, but not those behind its hull of competing phases."]}}